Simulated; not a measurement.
{"formula": "Mg3ZrRh3", "space_group": "Cmmm", "property": "relaxed structure and formation energy", "method": {"name": "r²SCAN", "program": "dft", "known_error": "On alloys and other crystals with few anions or none in our tests, it missed measured formation enthalpies by 0.05 eV per atom and volumes by 1.5% on average. Its competing phases and elements may have used any of our builds. Put on one zero, their energies agreed within 0.13 meV per atom in nine of ten, but about one magnetic run in fifty ended in another state."}, "notes": ["A learned potential took the relaxation's first steps, and DFT finished it. No distortion of lower symmetry was looked for, except any that an order of spins or orbitals brings, so the crystal may be unstable against one.", "The hull is built from a list of measured and predicted phases of these elements, in the same method. Most of those were relaxed by a learned potential and then loosely by DFT, which in a few left the potential's cell as it was.", "In our tests the cohesive energies of 22 transition metals missed by 0.4 eV per atom on average, and a compound carries its elements' errors in proportion.", "The states at the Fermi level are averaged over about 0.1 eV.", "A label such as Mg1 counts that element's sites, in the structure's order.", "The formation energy is relative to hcp Mg, ω-Zr (lower in r²SCAN than its usual form) and fcc Rh.", "Our list of phases has no other structure of this formula, so none was compared."], "values": {"formation_energy_eV_per_atom": -0.569, "energy_above_hull_meV_per_atom": 100, "cohesive_energy_eV_per_atom": 4.45, "band_gap_eV": 0.0, "states_at_fermi_level_per_eV_per_atom": 0.33, "unenhanced_sommerfeld_coefficient_mJ_per_K2_per_mol_of_atoms": 0.78, "density_g_per_cm3": 6.38, "volume_Å3_per_atom": 17.59, "magnetic_order": "none", "dimensions_of_bonding": 3, "is_polar": false, "nearest_neighbours_Å": {"Zr–Rh": 2.64, "Mg–Rh": 2.69}, "neighbours": {"Mg1": "6 Rh (2 at 2.71 and 4 at 2.73 Å) and 6 Mg (2 at 3.11, 2 at 3.12 and 2 at 3.17 Å)", "Mg2": "6 Rh (4 at 2.74 and 2 at 2.75 Å), 4 Zr (2 at 3.09 and 2 at 3.21 Å) and 2 Mg at 3.11 Å", "Mg3": "6 Rh (4 at 2.69 and 2 at 2.72 Å), 2 Zr at 3.11 Å and 4 Mg (2 at 3.12 and 2 at 3.17 Å)", "Zr": "6 Rh (2 at 2.64 and 4 at 2.70 Å) and 6 Mg (2 at 3.09, 2 at 3.11 and 2 at 3.21 Å)", "Rh1": "2 Zr at 2.64 Å, 6 Mg (2 at 2.71, 2 at 2.72 and 2 at 2.75 Å) and 6 Rh (1 at 3.06, 4 at 3.15 and 1 at 3.16 Å)", "Rh2": "6 Mg (2 at 2.69, 2 at 2.73 and 2 at 2.74 Å), 2 Zr at 2.70 Å and 4 Rh (1 at 3.09, 1 at 3.13 and 2 at 3.15 Å) [distorted cuboctahedron]"}, "lowest_mixture_of_other_formulas": [{"formula": "MgZrRh2", "space_group": "Fm-3m", "share_of_atoms": 0.571, "formation_energy_eV_per_atom": -0.85, "structure_is_from": "the Materials Project"}, {"formula": "Mg2Rh", "space_group": "I4/mmm", "share_of_atoms": 0.429, "formation_energy_eV_per_atom": -0.429, "structure_is_from": "the Materials Project"}], "energy_above_that_mixture_meV_per_atom": 100}, "structure": {"cell": {"a": 8.809, "b": 8.988, "c": 6.219}, "sites": [["Mg", "4g", 0.2534, 0, 0], ["Mg", "4h", 0.2555, 0, 0.5], ["Mg", "4i", 0, 0.2505, 0], ["Zr", "4j", 0, 0.2358, 0.5], ["Rh", "4k", 0, 0, 0.246], ["Rh", "8m", 0.25, 0.25, 0.2483]], "relaxed_in": "r²SCAN", "before_relaxation": {"source": "a calculated one from the Alexandria database", "space_group": "Cmmm", "cell": {"a": 8.934, "b": 9.008, "c": 6.217}, "sites": [["Mg", "4g", 0.2551, 0, 0], ["Mg", "4h", 0.2568, 0, 0.5], ["Mg", "4i", 0, 0.2582, 0], ["Zr", "4j", 0, 0.238, 0.5], ["Rh", "4k", 0, 0, 0.2431], ["Rh", "8m", 0.25, 0.25, 0.2472]]}}, "notes_on_the_results": {"notes": ["No lower state came from starting with parallel spins."]}, "run_times": {"relaxation_and_ground_state": ["The learned potential PET-MAD, first guess at the structure, which DFT may not use (14 atoms): 10 s on 4 vCPUs (Intel Xeon).", "r²SCAN single point, 4 runs (14 atoms): from 14 s (128 k-points, light settings) to 32 s (128 k-points, spin-polarised, light settings) on 4 vCPUs (Intel Xeon), summing to 94 s.", "r²SCAN single point (14 atoms, 360 k-points): 12 s on 16 vCPUs (Intel Xeon).", "r²SCAN relaxation (14 atoms, 144 k-points, 6 steps): 15 s on 16 vCPUs (Intel Xeon).", "r²SCAN single point with band energies (14 atoms, 200 k-points, bands at 154 k-points): 14 s on 16 vCPUs (AMD EPYC).", "Together these used 18 vCPU-minutes."]}}